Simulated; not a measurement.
{"formula": "CeRu4P12", "space_group": "Im-3", "property": "a calculation that gave no result", "of": "an insulator's onset of absorption, refractive index and limiting solar efficiency", "method": {"name": "an absorption spectrum, starting from the crystal as relaxed in r²SCAN", "program": "dft", "settings": {"gap": "HSE06", "wavelength": 589, "thickness": 500}, "in_general": "Direct transitions are summed as independent particles, usually on r²SCAN's bands, and all are moved by one shift, to the chosen method's least direct gap. Excitons, local fields, phonons and spin–orbit coupling are left out. Abbe numbers are typically a quarter too high, and absorption near the edge is often only half the measured. The DFT code gives the shifted dielectric function and the gap's transitions, from few k-points, since it interpolates by k·p theory. Our own scripts work out the absorption, indices, Kane energy and a film's limiting efficiency under NREL's ASTM G173 spectrum."}, "notes": ["Its times may leave out other runs that it had begun."], "structure": {"cell": {"a": 8.065}, "sites": [["Ce", "2a", 0, 0, 0], ["Ru", "8c", 0.25, 0.25, 0.25], ["P", "24g", 0, 0.1436, 0.3567]], "relaxed_in": "r²SCAN", "starting_structure": "a calculated one from the Materials Project"}, "notes_on_the_results": {"notes": ["The electrons settled in another state when the spectrum was calculated."]}, "run_times": {"this_calculation": ["HSE06 single point with band energies, 2 runs (34 atoms, 3×3×3 k-mesh, bands at 4 k-points, spin-polarised): 5.0 to 8.1 min each on 32 vCPUs (AMD EPYC).", "PBEsol+U single point, 2 runs (34 atoms, 2×2×2 k-mesh, spin-polarised): 33 to 52 s each on 4 vCPUs (AMD EPYC).", "PBEsol+U search for the lowest filling of the orbitals (34 atoms, 2×2×2 k-mesh, spin-polarised, light settings): 61 s on 4 vCPUs (AMD EPYC).", "r²SCAN single point with independent-particle optics (34 atoms, 5×5×5 k-mesh, 173 empty bands, spin-polarised): 15 min on 16 vCPUs (AMD EPYC).", "Together these used 11 vCPU-hours."]}}